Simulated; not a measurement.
{"material": "amorphous Sn₅₅Zn₄₅ oxide", "family": "amorphous oxide semiconductors", "design": {"base": "Zn", "second": "Sn", "second_percent": 55, "third": null, "third_percent": 0, "fourth": null, "fourth_percent": 0}, "nominal_atomic_percent": {"O": 60.78, "Sn": 21.57, "Zn": 17.65}, "method": "One cell of this glass, which learned potentials quenched from the melt and DFT then relaxed. One cell's values scatter about the glass's. Springs kept the hot anions from pairing. So fast a quench leaves more disorder than a real glass has, and the composition may really crystallise or unmix. VASP then calculated the cells in r²SCAN+rVV10 at one k-point, without spin. A cell counts as relaxed if no force is over 0.15 eV/Å. A learned potential proposes how the ions follow a strain or a field, and directions in which it slides are pinned. That can leave one cell's modulus a fifth too high. The moduli are Voigt's averages, an upper bound. Neighbours are counted within 1.32 times the cation's usual distance to its three nearest anions, and their means are over the cations. The mean bond length averages each kind of bond's median. The formation energy is from the elements' crystals and molecules, whose runs had their own cutoff and k-meshes, with no correction. The electrons' responses are plain r²SCAN's. ε∞ is from our DFT code, by perturbation theory on a 3×3×3 mesh, with the cells as VASP had relaxed them. The ions' part of κ is VASP's, with Born charges from a finite field at one k-point. The spectrum is VASP's, of independent electrons on a 3×3×3 mesh, with the empty bands raised by HSE06's shift. Tauc's line is fitted where α is 30,000 to 200,000 per cm, and no gap is given where it ends well below the cells' lowest transitions. The index is at 633 nm, from our DFT code's ε∞, with that spectrum's dispersion.", "check_against_measurements": {"summary": "Against measurements on dense films and bulk glasses of oxides and oxynitrides, this method's mean error, and its root-mean-square error in a change, were: density 1% low and 5% (45 cases); Young's modulus 18% low and 21% (29 cases); index 1% high and 3% (34 cases); dielectric constant κ 3% low and 37% (76 cases); Tauc gap 13% low and 23% (31 cases, and 1 with no value). Over amorphous materials of all sorts, they were 1% high and 2% for 50 bond lengths, and 1% high and 13% for 53 coordination numbers. No formation energy or thermal conductivity was compared. Those cases had ε∞ from VASP's finite field at one k-point, so the index and κ with our DFT code's ε∞ haven't been compared with measurements.", "properties": {"density": {"bar": "met", "least_change_taken_as_resolved": "12%"}, "Young's modulus": {"bar": "missed, with an error in a change of 21% (23% among films), against a bar of 11% and 64% for predicting no change", "least_change_taken_as_resolved": "26%"}, "refractive index": {"bar": "missed, with an error in a change of 4.1% among films, against a bar of 3.5% and 19% for predicting no change", "least_change_taken_as_resolved": "7%"}, "dielectric constant κ": {"bar": "missed, with an error in a change of 37% (45% among films), against a bar of 15% and 90% for predicting no change", "least_change_taken_as_resolved": "57%"}, "mean bond length": {"bar": "missed, with an error in a change of 2.7% among films, against a bar of 2% and 22% for predicting no change", "least_change_taken_as_resolved": "4%"}, "mean coordination number": {"bar": "missed, with an error in a change of 13% (15% among films), against a bar of 10% and 69% for predicting no change", "least_change_taken_as_resolved": "17%"}}}, "atoms_in_the_cell": {"O": 62, "Sn": 22, "Zn": 18}, "density_g_per_cm3": 6.18, "youngs_modulus_gpa": 116.543, "mean_coordination": 5.225, "mean_bond_length_angstrom": 2.042, "formation_energy_ev_per_atom": -1.7, "static_dielectric_constant": 14.372, "refractive_index": 2.105, "bulk_modulus_gpa": 110.98, "shear_modulus_gpa": 43.979, "electronic_dielectric_constant": 4.206, "hse06_gap_between_levels_at_gamma_ev": 2.339, "failures": [], "structure_from_the_learned_potential": {"cubic_cell_side_angstrom": 10.881, "positions_angstrom": {"O": [[0.139, 6.545, 10.122], [5.187, 2.881, 2.392], [3.582, 10.093, 1.897], [5.777, 6.613, 6.051], [1.725, 3.094, 8.711], [8.518, 6.324, 5.769], [9.438, 1.045, 0.221], [3.723, 4.664, 7.405], [9.61, 7.678, 7.789], [8.696, 1.012, 4.607], [8.27, 3.953, 10.765], [6.077, 0.016, 2.269], [2.141, 3.559, 3.131], [5.03, 4.009, 10.745], [9.264, 10.163, 2.025], [5.062, 6.149, 9.369], [2.51, 8.553, 9.197], [7.368, 10.479, 9.815], [6.879, 4.566, 7.992], [2.499, 0.654, 7.679], [1.51, 0.104, 10.366], [4.806, 7.81, 3.516], [7.035, 8.86, 1.004], [4.069, 5.418, 2.35], [1.334, 6.27, 7.811], [0.952, 10.857, 2.355], [6.431, 5.704, 1.232], [10.012, 1.514, 7.299], [5.98, 4.479, 4.361], [0.863, 3.698, 5.898], [9.75, 7.133, 1.895], [3.302, 1.3, 3.26], [4.546, 2.222, 8.732], [0.929, 9.227, 7.15], [10.124, 9.282, 9.875], [0.251, 6.552, 5.159], [0.383, 3.826, 0.335], [10.031, 4.66, 8.318], [1.349, 6.028, 2.555], [8.286, 3.343, 5.896], [3.852, 8.07, 6.867], [4.051, 10.306, 5.295], [8.055, 2.936, 2.26], [9.659, 8.683, 4.656], [4.208, 7.897, 0.71], [4.209, 0.037, 10.285], [2.15, 8.52, 4.124], [3.934, 2.659, 5.55], [10.518, 2.138, 2.751], [6.94, 8.296, 7.782], [2.955, 5.458, 4.819], [7.587, 6.925, 3.229], [6.379, 1.04, 7.179], [8.123, 7.019, 10.076], [8.794, 10.057, 7.253], [2.931, 2.144, 0.654], [6.849, 9.351, 5.157], [2.581, 5.33, 10.669], [6.358, 1.639, 0.263], [0.831, 0.026, 4.943], [1.195, 8.736, 0.827], [9.929, 4.717, 3.672]], "Sn": [[4.435, 5.959, 0.374], [9.473, 6.706, 3.861], [8.31, 8.858, 9.098], [0.988, 4.842, 9.414], [2.952, 9.38, 0.069], [1.023, 4.842, 4.263], [10.832, 10.345, 0.577], [8.269, 8.426, 6.178], [6.591, 3.567, 1.043], [8.24, 0.98, 6.565], [2.595, 10.399, 3.764], [9.652, 2.904, 0.998], [6.982, 4.97, 6.018], [2.762, 1.518, 9.559], [10.197, 0.205, 3.601], [5.102, 8.513, 5.339], [0.583, 8.026, 8.787], [4.52, 1.122, 1.538], [7.594, 0.012, 0.925], [7.902, 7.119, 1.185], [5.029, 4.18, 8.743], [4.08, 3.756, 3.889]], "Zn": [[8.864, 3.054, 4.02], [2.536, 3.196, 6.817], [2.964, 6.928, 3.304], [10.128, 3.346, 6.881], [5.837, 6.106, 3.269], [5.377, 7.249, 7.942], [0.671, 8.546, 5.358], [8.405, 5.228, 9.288], [0.621, 0.344, 6.978], [2.03, 4.467, 1.401], [4.775, 1.065, 6.084], [5.361, 9.001, 2.049], [0.584, 6.946, 1.065], [10.35, 6.038, 6.913], [1.634, 1.885, 2.217], [5.899, 0.828, 9.23], [2.881, 9.63, 7.528], [2.966, 6.248, 6.664]]}}, "structure_relaxed_by_dft": {"cubic_cell_side_angstrom": 10.87, "positions_angstrom": {"O": [[0.138, 6.536, 10.109], [5.177, 2.882, 2.387], [3.576, 10.089, 1.899], [5.785, 6.606, 6.041], [1.71, 3.079, 8.698], [8.511, 6.318, 5.748], [9.437, 1.054, 0.217], [3.701, 4.684, 7.433], [9.597, 7.668, 7.767], [8.699, 0.993, 4.616], [8.268, 3.964, 10.769], [6.076, 0.028, 2.276], [2.132, 3.546, 3.13], [5.022, 3.995, 10.737], [9.242, 10.14, 2.007], [5.09, 6.147, 9.376], [2.512, 8.538, 9.192], [7.376, 10.477, 9.8], [6.88, 4.545, 7.982], [2.528, 0.654, 7.654], [1.508, 0.107, 10.343], [4.802, 7.81, 3.517], [7.01, 8.857, 0.984], [4.063, 5.409, 2.351], [1.325, 6.265, 7.796], [0.944, 10.819, 2.363], [6.425, 5.696, 1.234], [10.002, 1.504, 7.315], [5.979, 4.465, 4.351], [0.844, 3.702, 5.882], [9.736, 7.13, 1.875], [3.305, 1.305, 3.269], [4.539, 2.225, 8.71], [0.931, 9.222, 7.151], [10.112, 9.271, 9.864], [0.245, 6.55, 5.141], [0.382, 3.83, 0.336], [10.02, 4.654, 8.312], [1.353, 6.018, 2.545], [8.283, 3.333, 5.895], [3.854, 8.059, 6.864], [4.053, 10.299, 5.297], [8.041, 2.906, 2.265], [9.663, 8.706, 4.626], [4.198, 7.882, 0.722], [4.209, 0.039, 10.274], [2.149, 8.509, 4.115], [3.929, 2.679, 5.56], [10.498, 2.112, 2.755], [6.918, 8.312, 7.758], [2.948, 5.451, 4.813], [7.578, 6.934, 3.225], [6.371, 1.031, 7.19], [8.109, 7.023, 10.057], [8.792, 10.045, 7.233], [2.914, 2.144, 0.661], [6.856, 9.339, 5.128], [2.586, 5.315, 10.639], [6.354, 1.644, 0.256], [0.843, 0.027, 4.95], [1.192, 8.729, 0.814], [9.912, 4.712, 3.638]], "Sn": [[4.431, 5.948, 0.378], [9.468, 6.708, 3.839], [8.3, 8.853, 9.075], [0.986, 4.837, 9.398], [2.955, 9.368, 0.072], [1.015, 4.84, 4.245], [10.82, 10.341, 0.571], [8.265, 8.416, 6.161], [6.588, 3.566, 1.049], [8.229, 0.981, 6.567], [2.595, 10.394, 3.773], [9.645, 2.902, 1.009], [6.98, 4.958, 6.005], [2.763, 1.518, 9.546], [10.176, 0.144, 3.615], [5.104, 8.514, 5.34], [0.581, 8.017, 8.78], [4.514, 1.126, 1.539], [7.584, 0.019, 0.923], [7.883, 7.122, 1.176], [5.03, 4.181, 8.739], [4.073, 3.75, 3.884]], "Zn": [[8.868, 3.022, 4.019], [2.518, 3.22, 6.809], [2.964, 6.93, 3.283], [10.115, 3.334, 6.887], [5.83, 6.106, 3.274], [5.375, 7.237, 7.938], [0.684, 8.53, 5.364], [8.399, 5.231, 9.279], [0.632, 0.35, 6.971], [2.037, 4.434, 1.385], [4.71, 1.072, 6.156], [5.356, 9.002, 2.059], [0.591, 6.935, 1.06], [10.334, 6.023, 6.894], [1.616, 1.868, 2.234], [5.907, 0.83, 9.216], [2.884, 9.613, 7.523], [2.954, 6.256, 6.646]]}}, "run_times": ["melt and quench on the learned potential PET-MAD-S 1.6, 6 runs (102 atoms): 6,134 to 10,023 s each on 4 vCPUs (AMD EPYC, Intel Xeon).", "r²SCAN response to a field in our DFT code, 4 runs (102 atoms): 28 to 35 s each on one H100."]}